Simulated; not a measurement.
{"series": "The Co vacancy on Co (fcc)", "what_changes": "the face", "about": "These values are gathered from the members' own records, and the series may have further members that aren't given here. A pair of members is compared in the methods that have both. The methods disagree on it if two put it in opposite orders, each by more than any stated margin, and it's otherwise too close to tell if one is within that margin. Signs are counted likewise. A percentage is null where the mean size is within the margin. Agreement between methods doesn't show that they're right.", "quantities": [{"quantity": "its migration barrier in the easiest direction, in eV", "methods_and_checks": ["Plane-wave DFT, on the structures of each member's meta-GGA, which began from a learned potential's search. PBEsol and RPBE are single points. A migration barrier is the highest saddle of the lowest route found on which the defect advances without end, over the lowest form that has the same atoms, which needn't lie on that route. The faces are bare and relaxed, and are ideal cuts unless a note says otherwise. A plane's energy here is the mean of an ideal cut's two sides, so a single face of another plane can be lower. This method missed its lab check. The main method differed from 11 measured barriers of a metal's own adatom, on faces of Al, Cu, Ir, Rh and W, by 22% on average (9 too high), and gave no value for 1 more. Our limit for passing is 20%. Vacancies, formation energies and compounds' faces are unchecked."], "members": [{"member": "(100)"}, {"member": "(110)"}, {"member": "(111)"}, {"member": "(210)"}, {"member": "(311)"}, {"member": "(331)"}]}, {"quantity": "its activation energy in the easiest direction, with its effective formation from the bulk at the exact composition, in eV", "methods_and_checks": ["Plane-wave DFT, on the structures of each member's meta-GGA, which began from a learned potential's search. PBEsol and RPBE are single points. A migration barrier is the highest saddle of the lowest route found on which the defect advances without end, over the lowest form that has the same atoms, which needn't lie on that route. The faces are bare and relaxed, and are ideal cuts unless a note says otherwise. A plane's energy here is the mean of an ideal cut's two sides, so a single face of another plane can be lower. This method missed its lab check. The main method differed from 11 measured barriers of a metal's own adatom, on faces of Al, Cu, Ir, Rh and W, by 22% on average (9 too high), and gave no value for 1 more. Our limit for passing is 20%. Vacancies, formation energies and compounds' faces are unchecked."], "members": [{"member": "(100)"}, {"member": "(110)"}, {"member": "(111)"}, {"member": "(311)"}, {"member": "(331)"}]}]}